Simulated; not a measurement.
{"formula": "MoTe2", "space_group": "P6_3/mmc", "property": "barrier to an ion's migration", "of": {"ion": "Te", "charge": -2, "mechanism": "vacancy", "path": "the easiest"}, "method": {"name": "r²SCAN+rVV10 in a supercell, on paths from nudged elastic bands in the learned potential PET-MAD", "program": "The DFT code, with UPET 0.3.1 and ASE 3.30 for the paths", "known_error": "For doubly charged ions in crystals without moments we have compared only four barriers with measurements, which plain r²SCAN missed by 0.1 to 0.3 eV, three of them too low."}, "notes": ["The values leave out spin–orbit coupling.", "The remaining notes are on the crystal's structure and ground state.", "Without spin–orbit coupling, a narrow gap in r²SCAN+rVV10 of a compound of Sb, Te, Hg or Tl can be too wide as well as too narrow."], "caution": "Some of these results are doubtful; see the notes after them.", "structure": {"cell": {"a": 3.542, "c": 14.18}, "sites": [["Mo", "2c", "1/3", "2/3", 0.25], ["Te", "4f", "1/3", "2/3", 0.6234]], "relaxed_in": "r²SCAN+rVV10", "starting_structure": "a measured one from the Crystallography Open Database"}, "values": {"barrier_eV": null}, "ground_state": {"method": "r²SCAN+rVV10", "program": "dft", "energy_above_hull_meV_per_atom": 0, "magnetic_order": "none"}, "notes_on_the_results": {"notes": ["No barrier is given, since with the charge of Te as a simple ion, the vacancy's supercell has no gap left, so either that isn't its charge or the supercell is too small.", "The search ran in the learned potential PET-MAD, in a supercell of 54 atoms that repeats every 10.6 Å, with the crystal's lattice held. The vacancy is made by removing Te²⁻, against a uniform background charge.", "Energies are counted from the vacancy's lowest form, and the potential's values, with the same correction for the cell's size, are in brackets. Those come from structures that the potential relaxed and DFT didn't. The hop calculated in r²SCAN+rVV10 is one of 3.54 Å along a, with its saddle at 1.22 eV (1.56).", "The potential's own energies, on structures that it relaxed and DFT didn't, give 1.56 eV. Taken as they stand, DFT's give a path in the ab plane at 1.22 eV, which includes −0.02 eV for the cell's size, from structures that the potential relaxed and DFT didn't. That figure fails a check, so it may be far off, and doesn't count as a value.", "In the supercell the potential has 1.58 eV for the saddle that limits its own easiest path, and on the same structures, with no atom moved, a second potential, PET-OMat, has 1.51 eV."]}, "run_times": {"this_property": ["The learned potential PET-MAD, relaxations and nudged elastic bands for a vacancy's hops (53 atoms, at least 4 paths, minima and saddles relaxed again with 323 atoms): 3.1 min on 16 vCPUs (Intel Xeon).", "The learned potential PET-MAD, finite-difference Hessian to precondition DFT's steps, 2 runs (53 atoms): 24 s each on 4 vCPUs (AMD EPYC).", "r²SCAN+rVV10 single point, 10 runs (53 atoms, 2×2×2 k-mesh, charged cell): 49 s to 2.4 min each on 16 vCPUs, summing to 15 min.", "Together these used 5.0 vCPU-hours."]}}